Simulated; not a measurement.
{"formula": "CuTi5S10", "space_group": "P-1", "property": "Bader charges", "method": {"name": "r²SCAN, with Bader's analysis of the density", "program": "our DFT code", "known_error": "In our tests on over 100 crystals, our DFT code's and VASP's mean charges of an element differed by 0.01 e in the median, and by about 0.3 e at most, in perchlorates, where our DFT code's match a calculation with all the electrons."}, "notes": ["Sites are numbered by element in the order of the structure's list, and are given only where an element's atoms differ by 0.05 e or more.", "A Bader charge is not an oxidation state: in a salt it's usually smaller, and in an alloy it also counts how the atoms share the space.", "Our own script averages the atoms' charges, and gives any maximum of the density on a bond between two like atoms of a non-metal or metalloid to those atoms.", "Electrons between the atoms, as in an electride, count as an atom's unless the density has a maximum there."], "structure": {"cell": {"a": 5.919, "b": 6.772, "c": 8.305, "alpha": 107.2, "beta": 110.76, "gamma": 90.09}, "sites": [["Cu", "1a", 0, 0, 0], ["Ti", "1e", 0.5, 0.5, 0], ["Ti", "2i", 0.0979, 0.6952, 0.2068], ["Ti", "2i", 0.306, 0.1008, 0.601], ["S", "2i", 0.0152, 0.9549, 0.6967], ["S", "2i", 0.1888, 0.4457, 0.7026], ["S", "2i", 0.2145, 0.3517, 0.0967], ["S", "2i", 0.3816, 0.8445, 0.102], ["S", "2i", 0.4155, 0.7546, 0.4989]], "relaxed_in": "r²SCAN", "starting_structure": "a calculated one from the Materials Project"}, "values": {"mean_charges_e": {"Cu": 0.69, "Ti": 1.82, "S": -0.98}, "charges_of_unlike_sites_e": {"S1": -1.0, "S2": -0.95, "S3": -1.0, "S4": -1.0, "S5": -0.95}, "mean_basin_volumes_Å3": {"Cu": 11.1, "Ti": 8.8, "S": 24.0}}, "ground_state": {"method": "r²SCAN", "program": "our DFT code", "energy_above_hull_meV_per_atom": 18, "magnetic_order": "none"}, "run_times": {"this_property": ["Our DFT code, r²SCAN single point with Bader charges (16 atoms, 784 k-points): 70 s on 16 vCPUs (AMD EPYC)."]}}